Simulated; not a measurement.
{"formula": "Ga2Al4O8(O2)", "space_group": "Pnnm", "property": "Seebeck coefficient against doping and temperature", "of": {"carriers": "electrons"}, "method": {"name": "Boltzmann equation at a constant relaxation time, on r²SCAN's bands with spin–orbit coupling", "program": "The DFT code and BoltzTraP2 26.3.1", "known_error": "In our only tests with gaps over 1 eV in r²SCAN, on three oxides and TiCoSb, whose gaps reach 2.2 eV, it fell short of all 14 measured coefficients, typically by a third. Our checks add no k-points between the lines that a note describes, so a value can occasionally be off by several times what they show, above all where many bands cross near an edge, as in a supercell."}, "notes": ["Each mass is that of one parabolic band with as many electrons and the same conductivity or Seebeck coefficient.", "The values without an axis are for grains of all orientations side by side.", "While one sign of carrier conducts, the coefficient depends on how the relaxation time changes with energy, and not on its length. The second set of values has scattering in proportion to the density of states, which in doped crystals missed measurements by more, nearly always falling short, and sometimes had the wrong sign.", "The highest power factor is sought among the dopings of 10¹⁷ to 10²¹ per cm³ that give the coefficient the carriers' own sign, and leave the Fermi level within 0.5 eV of the gap.", "Doping only moves the Fermi level in the static crystal's bands, which is crude at 10²¹ per cm³. Phonon drag and polarons are left out, and whether the crystal can be so doped or so heated isn't calculated.", "The remaining notes are on the crystal's structure and ground state.", "The gap in r²SCAN is typically 20 to 30% too narrow, by our tests."], "structure": {"cell": {"a": 7.838, "b": 8.345, "c": 5.875}, "sites": [["Ga", "4g", 0.1984, 0.2794, 0], ["Al", "4e", 0, 0, 0.2493], ["Al", "4g", 0.2073, 0.7004, 0], ["O", "4g", 0.006, 0.5869, 0], ["O", "4g", 0.1019, 0.8844, 0], ["O", "4g", 0.3821, 0.4057, 0], ["O", "8h", 0.1757, 0.1609, 0.2556]], "relaxed_in": "r²SCAN", "starting_structure": "a calculated one from the Alexandria database"}, "values": {"net_doping_per_cm3": [1e+18, 1e+19, 1e+20, 1e+21], "seebeck_coefficient_microvolt_per_K": {"300 K": [-582, -385, -198, -63], "600 K": [-680, -482, -287, -106], "900 K": [-727, -528, -331, -137]}, "seebeck_coefficient_with_scattering_by_density_of_states_microvolt_per_K": {"300 K": [-517, -319, -131, 4], "600 K": [-625, -427, -234, -86], "900 K": [-732, -535, -341, -193]}, "seebeck_coefficient_by_axis_microvolt_per_K": {"a": {"300 K": [-564, -367, -178, -18], "600 K": [-647, -449, -252, -63], "900 K": [-696, -497, -299, -104]}, "b": {"300 K": [null, null, null, -75], "600 K": [null, null, -300, -119], "900 K": [-738, -539, -342, -147]}, "c": {"300 K": [-582, -384, -198, -63], "600 K": [-679, -481, -285, -103], "900 K": [-723, -525, -327, -131]}}, "conductivity_over_relaxation_time_1e18_per_ohm_m_s": {"300 K": [null, null, 1.9, 12], "600 K": [0.012, 0.12, 1.1, 7.7], "900 K": [0.0071, 0.071, 0.69, 5.3]}, "conductivity_over_relaxation_time_by_axis_1e18_per_ohm_m_s": {"a": {"300 K": [0.014, 0.13, 1.2, 5.1], "600 K": [0.0064, 0.064, 0.59, 3.3], "900 K": [0.0033, 0.033, 0.32, 2.1]}, "b": {"300 K": [null, null, null, 19], "600 K": [null, null, 1.7, 13], "900 K": [0.012, 0.12, 1.1, 9.0]}, "c": {"300 K": [0.019, 0.18, 1.7, 11], "600 K": [0.011, 0.11, 1.0, 7.1], "900 K": [0.0065, 0.065, 0.63, 4.8]}}, "fermi_level_above_the_conduction_band_bottom_eV": {"300 K": [-0.11, -0.05, 0.02, 0.13], "600 K": [-0.3, -0.18, -0.06, 0.09], "900 K": [-0.52, -0.34, -0.16, 0.04]}, "conductivity_mass_in_electron_masses": {"300 K": [null, null, 1.5, 2.4], "600 K": [2.4, 2.4, 2.5, 3.6], "900 K": [4.0, 4.0, 4.1, 5.3]}, "seebeck_mass_in_electron_masses": {"300 K": [2.0, 2.0, 2.0, 2.1], "600 K": [2.1, 2.1, 2.1, 1.9], "900 K": [2.0, 2.0, 2.0, 1.8]}, "highest_power_factor_over_relaxation_time_1e10_W_per_m_K2_s": {"300 K": null, "600 K": 12, "900 K": 12}, "doping_at_that_power_factor_per_cm3": {"300 K": null, "600 K": 4e+20, "900 K": 5e+20}, "seebeck_coefficient_at_that_power_factor_microvolt_per_K": {"300 K": null, "600 K": -185, "900 K": -194}, "gap_of_these_bands_eV": 4.29}, "ground_state": {"method": "r²SCAN", "program": "dft", "energy_above_hull_meV_per_atom": 111, "magnetic_order": "none"}, "notes_on_the_results": {"notes": ["The bands have a gap of 4.29 eV, against a gap of 4.29 eV without spin–orbit coupling.", "Within 0.3 eV of their bottom, the conduction bands have minima at a point near k = (0, 0.33, 0) (2 valleys). Here k is in the reciprocal axes of the conventional cell. Valleys with a barrier of under 15 meV between them count as one. Where two bands cross, the interpolation can make the crossing look like a valley.", "The sums count the calculated bands' states within 1.2 eV of the band edges, with BoltzTraP2's limit on the Fermi function's argument (fd._FD_XMAX) set to 60. For the second set, our script finds the mean squared velocity at each energy in bins of 0.005 meV, on up to eight randomly shifted k-meshes.", "BoltzTraP2 interpolated the bands from 195 k-points that symmetry leaves distinct, and misses further points near the edges by about 1 meV. The crystal's lattice planes lie up to 8.3 Å apart, so each k-point near a band edge was put on a line of 12 across the zone, at right angles to those planes. As a check, the sums were repeated with lines of half as many, and with a Fourier series that is smoother from one line to the next, each time with other random shifts. That changes the given tables of Seebeck coefficients and conductivities by 5% or less, with a coefficient's size taken as at least 86 μV/K and at most 500. Any that it changes by over 5%, or doesn't give, is null, as is an axis's coefficient wherever its conductivity is. So is any mass or power factor that rests on one, or itself changes by over 10%, or whose best doping isn't settled."]}, "run_times": {"this_property": ["r²SCAN+SOC single point with band energies, 3 runs (32 atoms, 24 k-points): from 17 s (bands at 8 k-points) to 39 s (bands at 56 k-points) on 16 vCPUs (AMD EPYC), summing to 75 s.", "r²SCAN+SOC single point with band energies (32 atoms, 24 k-points, bands at 139 k-points): 1.9 min on 16 vCPUs (Intel Xeon).", "BoltzTraP2, band interpolation and Boltzmann transport, 3 runs (32 atoms, 19 bands): from 20 s to 20 s (both of those: 195 irreducible k-points) on 4 vCPUs (AMD EPYC), summing to 60 s.", "BoltzTraP2, band interpolation and search for valleys (32 atoms, 19 bands, 62 irreducible k-points): 2 s on 4 vCPUs (Intel Xeon).", "Together these used 54 vCPU-minutes."]}}